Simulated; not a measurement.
{"formula": "MnFe2Co3", "space_group": "P4/mmm", "property": "band gap", "method": {"name": "HSE06, without phonons or spin–orbit coupling", "program": "dft", "known_error": "In our tests HSE06 closed several narrow gaps, of up to 0.3 eV, and an optical one of 0.75 eV. A zero can also be false where the real crystal has a lower symmetry."}, "notes": ["The remaining notes are on the crystal's structure and ground state.", "r²SCAN puts the magnetic metals Cr, Fe and Co too low in energy beside many of their compounds, so one that has been made can seem unstable, most of all where that element is among its competing phases.", "r²SCAN can give a metal moments that are too large, or that the real one lacks, and can choose the wrong order."], "structure": {"cell": {"a": 2.841, "c": 8.556}, "sites": [["Mn", "1a", 0, 0, 0], ["Fe", "2g", 0, 0, 0.3335], ["Co", "1d", 0.5, 0.5, 0.5], ["Co", "2h", 0.5, 0.5, 0.1752]], "relaxed_in": "r²SCAN", "starting_structure": "a calculated one from the Alexandria database"}, "values": {"band_gap_eV": 0.0}, "ground_state": {"method": "r²SCAN", "program": "dft", "energy_above_hull_meV_per_atom": 2, "band_gap_eV": 0.0, "magnetic_order": "ferromagnetic"}, "notes_on_the_results": {"notes": ["Neither spin has a gap at the Fermi level in HSE06."]}, "run_times": {"this_property": ["HSE06 single point with band energies (6 atoms, 200 k-points, bands at 9 k-points, spin-polarised): 3.2 min on 16 vCPUs (AMD EPYC).", "HSE06 single point (6 atoms, 200 k-points, spin-polarised): 41 s on 16 vCPUs (AMD EPYC).", "Together these used 62 vCPU-minutes."]}}